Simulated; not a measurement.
{"formula": "LaYbS3", "space_group": "Pnma", "property": "a calculation that gave no result", "of": {"calculation": "the dielectric response"}, "method": {"name": "the dielectric response, for the crystal as relaxed in r²SCAN", "program": "dft"}, "notes": ["Perturbation theory here doesn't take r²SCAN with spin. So this calculation moves atoms for the vibrations and the Born charges, and takes the electronic permittivity from HSE06, or failing that from PBEsol. It also repeats the whole in PBEsol, for comparison. But where the gap on the k-mesh is under 0.3 eV, it first relaxes the crystal again, with a U or in PBEsol, and in PBEsol perturbation theory gives everything.", "The remaining notes are on the crystal's structure and ground state.", "r²SCAN binds trivalent Yb too weakly, by about 0.6 eV for each Yb atom beyond its usual error, and divalent YbCl₂ by 0.4, in our tests against measurement. It also puts Yb's filled 4f levels too high, which narrows the gap of a compound of divalent Yb or closes it.", "The ground state's band edges weren't searched for again with spin–orbit coupling, so its gap with that may be too wide. The ground state's two gaps alone don't show whether spin–orbit coupling has inverted the bands.", "Beside the open 4f shell of trivalent Ce, Eu or Yb, the gap in r²SCAN usually opens at the 4f levels, and was 4 to 8 times too narrow in our tests on five oxides.", "r²SCAN can choose the wrong magnetic order, or give one to a crystal that really has none."], "caution": "The crystal's structure or ground state is in some doubt; see the notes after the results.", "structure": {"cell": {"a": 7.418, "b": 9.958, "c": 6.665}, "sites": [["La", "4c", 0.0939, 0.25, 0.463], ["Yb", "4a", 0, 0, 0], ["S", "4c", 0.4531, 0.25, 0.6326], ["S", "8d", 0.1873, 0.5678, 0.6766]], "relaxed_in": "r²SCAN", "starting_structure": "a calculated one from the Materials Project"}, "ground_state": {"method": "r²SCAN", "program": "dft", "energy_above_hull_meV_per_atom": 67, "magnetic_order": "antiferromagnetic", "kind_of_order_is_decided_in_this_method": false}, "notes_on_the_results": {"notes": ["It was stopped before it finished.", "The remaining notes are on the crystal's structure and ground state.", "The crystal's relaxation began in space group Pna2_1 with 20 atoms in the primitive cell, and ended within 0.03 Å of the higher symmetry of space group Pnma.", "Another structure of this formula, a measured one (COD 1532896) in space group Cmcm, lies 15 meV per atom below the crystal.", "The magnetic order is undecided, since the lowest states are too close to rank with confidence."]}, "run_times": {"this_calculation": ["PBEsol+U single point, 3 runs (40 atoms, spin-polarised): from 2.3 min to 29 min (both of those: 12 k-points) on 16 vCPUs (Intel Xeon), summing to 52 min.", "PBEsol+U search for the lowest filling of the orbitals (40 atoms, 4 k-points, spin-polarised, light settings): 14 min on 16 vCPUs (Intel Xeon).", "PBEsol+U relaxation, 2 runs (40 atoms, spin-polarised): 21 min (24 k-points, 10 steps) and 28 min (48 k-points, 2 steps) on 16 vCPUs.", "PBEsol+U single point with band energies (40 atoms, 48 k-points, bands at 81 k-points, spin-polarised): 16 min on 32 vCPUs (Intel Xeon).", "PBEsol+U single point with band energies (40 atoms, 48 k-points, bands at 38 k-points, spin-polarised): 23 min on 16 vCPUs (Intel Xeon).", "PBEsol+U DFPT Γ-point phonons, permittivity and Born charges with their ground state, unfinished (40 atoms, 48 k-points, spin-polarised): 20 h on 32 vCPUs (Intel Xeon).", "Together these used 686 vCPU-hours."]}}